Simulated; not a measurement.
{"formula": "TlBr", "space_group": "Cmcm", "property": "one free layer's structure and bands, and the energy to peel it off the crystal", "method": {"name": "r²SCAN+rVV10, with HSE06 for the gap that is marked so", "program": "dft", "known_error": "In our tests its exfoliation energies lay within the wide scatter of measurements for three crystals and 35% under the one measurement for a fourth, the gaps of 11 monolayers were on average a fifth narrower than tunnelling spectra give on a substrate (which itself narrows them), and the ionisation energies of three dichalcogenides were within 0.15 eV of the usual values on a substrate, so that with the narrow gaps their affinities came out 0.4 to 0.6 eV too large, while wide-gap BN's ionisation energy was 1.5 eV too small. Those tests were all without HSE06."}, "notes": ["The layer's other figures leave out spin–orbit coupling.", "The layer was relaxed with about 14 Å of vacuum between its images, keeping its symmetry, and wasn't tested for distortions or unstable vibrations. Its cell is converged to about 0.3% by its stress, with any steps made between relaxations in fixed cells.", "The space group and the ground state are the bulk crystal's, as are the sizes of the errors in the later notes, though their warnings about the method hold for the layer too.", "The remaining notes are on the crystal's structure and ground state.", "A real form can lie above another if it is made at high pressure or temperature. DFT can also misrank two forms, as r²SCAN puts rutile above anatase, and hcp Co above bcc.", "Without spin–orbit coupling, the gap in r²SCAN+rVV10 of a halide of Tl or Pb is typically about 10% too narrow.", "With spin–orbit coupling a gap in r²SCAN+rVV10 is usually too narrow, so it needn't be nearer the real one than the gap without."], "caution": "Some of these results are doubtful; see the notes after them.", "structure": {"free_layer": {"layer_group_in_its_standard_setting": "p4/nmm", "cell": {"a": 4.593, "b": 4.593, "gamma": 90.0}, "columns": ["element", "x", "y", "height_Å"], "atoms": [["Tl", 0.5, 0.5, -1.75], ["Tl", 0.0, 0.0, 1.75], ["Br", 0.0, 0.0, -1.317], ["Br", 0.5, 0.5, 1.317]], "relaxed_in": "r²SCAN+rVV10"}, "bulk_crystal": {"cell": {"a": 4.31, "b": 12.223, "c": 4.963}, "sites": [["Tl", "4c", 0, 0.1081, 0.25], ["Br", "4c", 0, 0.3628, 0.25]], "relaxed_in": "r²SCAN+rVV10", "starting_structure": "a calculated one from the Materials Project"}}, "values": {"exfoliation_energy_meV_per_Å2": 22.7, "exfoliation_energy_meV_per_atom": 121, "layer_band_gap_eV": 3.46, "layer_gap_is_direct": true, "layer_valence_top_at": "a point 0.9 of the way from Γ to X", "layer_conduction_bottom_at": "a point 0.9 of the way from Γ to X", "layer_band_gap_hse06_eV": 3.82, "layer_band_gap_with_spin_orbit_eV": 3.15, "layer_ionisation_energy_eV": 5.51, "layer_electron_affinity_eV": 2.06, "layer_magnetic_order": "none", "layer_thickness_between_outermost_nuclei_Å": 3.5, "layer_strain_when_freed_percent": {"least": -7.5, "greatest": 6.6}, "layer_spacing_in_the_crystal_Å": 6.11, "shortest_contact_between_layers_Å": 3.63}, "ground_state": {"method": "r²SCAN+rVV10", "program": "dft", "energy_above_hull_meV_per_atom": 9, "magnetic_order": "none"}, "notes_on_the_results": {"notes": ["Where the edges lie is less sure than the gap, since other valleys may come close.", "In HSE06, by the DFT code, at the same positions and without spin–orbit coupling, the layer's gap is 3.82 eV, direct or nearly so. The crystal's gap in HSE06 is 2.69 eV.", "In the DFT code's r²SCAN+rVV10, the layer's gap is 3.15 eV with spin–orbit coupling and 3.46 eV without.", "The shortest contact between the crystal's layers is Tl–Tl, which may be partly a chemical bond, unlike those in the van der Waals crystals of our tests.", "The remaining notes are on the crystal's structure and ground state.", "The crystal lies 9 meV per atom above another structure of this formula, a measured one (COD 9008825) in space group Pm-3m."]}, "run_times": {"this_property": ["r²SCAN+rVV10 single point, 9 runs (4 atoms): from 6 s (150 k-points) to 9 s (30 k-points, cell with vacuum) on 4 vCPUs (AMD EPYC), summing to 64 s.", "r²SCAN+rVV10 relaxation in a fixed cell, 7 runs (4 atoms, 30 k-points, cell with vacuum): from 9 s (3 steps) to 12 s (5 steps) on 4 vCPUs (AMD EPYC), summing to 70 s.", "r²SCAN+rVV10 single point with band energies, 6 runs (4 atoms, 25 k-points, cell with vacuum): from 8 s (bands at 24 k-points) to 11 s (bands at 65 k-points) on 4 vCPUs (AMD EPYC), summing to 57 s.", "HSE06 single point with band energies, 2 runs (4 atoms): 8 s (72 k-points, bands at 4 k-points) and 9 s (16 k-points, bands at 2 k-points, cell with vacuum) on 16 vCPUs (AMD EPYC).", "r²SCAN+rVV10+SOC single point with band energies (4 atoms, 18 k-points, bands at 12 k-points): 11 s on 4 vCPUs (AMD EPYC).", "r²SCAN+rVV10+SOC single point with band energies (4 atoms, 18 k-points, with a search for the band edges over many further k-points): 6 s on 16 vCPUs (AMD EPYC).", "Together these used 20 vCPU-minutes."]}}